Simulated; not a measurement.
{"formula": "C4H8N2O3", "space_group": "P2_1", "property": "orbital make-up of the electronic states", "method": {"name": "r²SCAN+rVV10, with Löwdin's projections of the states", "program": "our DFT code", "known_error": "In our tests on 61 crystals, our DFT code and VASP agreed within 0.05 eV on a centre and 1 point on a share nine times in ten, but another choice of orbitals often changes a share by 10 to 60% of itself, and typically moves a centre by 0.1 eV, or by 0.3 for an early metal's d and 0.7 for a metal's p."}, "notes": ["Our DFT code projects the states on free atoms' orbitals, made orthogonal by Löwdin's method, and our own script averages over energy, so counts and shares are approximate.", "A shell's centre is the mean energy of the middle 80% of its filled states, over all its element's atoms, and its marks are the means around their 10% and 90% points. Its count includes its share of the bonds, so a formally empty shell has one too.", "What a shell has below the lowest energy that is counted, as in the 2s bands of N, O and F, is left out, so its count can be short.", "Energies are from the valence-band top, and states are counted down to −12 eV. A shell may have gaps between its marks, so its centre is a mean and needn't be a level. Weight in a distant band can pull a mark far out, and the centre too.", "The shares of the highest filled and the lowest empty state are means over any states that are degenerate with them. Those within 0.3 eV can differ, since a flatter band nearby can outweigh that state.", "The rest of the states lies in shells that aren't named, such as most elements' outer s, or in no orbital, as between the atoms.", "The remaining notes are on the crystal's structure and ground state.", "In a crystal of molecules, the gap in r²SCAN+rVV10 was typically 35 to 45% narrower than by G₀W₀ in our tests."], "values": {"filled_shells": {"C 2p": {"electrons_per_atom": 2.4, "centre_eV": -5.32, "lower_mark_eV": -9.4, "upper_mark_eV": -2.4}, "H 1s": {"electrons_per_atom": 0.6, "centre_eV": -6.34, "lower_mark_eV": -9.7, "upper_mark_eV": -3.2}, "O 2p": {"electrons_per_atom": 4.7, "centre_eV": -2.61, "lower_mark_eV": -6.7, "upper_mark_eV": -0.3}, "N 2p": {"electrons_per_atom": 4.1, "centre_eV": -6.09, "lower_mark_eV": -9.2, "upper_mark_eV": -1.0}}, "shares_within_0.3_eV_of_the_valence_band_top_percent": {"O 2p": 75, "C 2p": 14, "N 2p": 6, "H 1s": 2, "the rest": 4}, "shares_within_0.3_eV_of_the_conduction_band_bottom_percent": {"C 2p": 51, "O 2p": 20, "N 2p": 13, "H 1s": 6, "the rest": 9}, "shares_of_the_highest_filled_state_percent": {"O 2p": 67, "C 2p": 19, "N 2p": 8, "H 1s": 1, "the rest": 5}, "shares_of_the_lowest_empty_state_percent": {"C 2p": 53, "O 2p": 17, "N 2p": 15, "H 1s": 4, "the rest": 11}}, "structure": {"cell": {"a": 5.038, "b": 6.543, "c": 8.015, "beta": 92.13}, "sites": [["C", "2a", 0.065, 0, 0.4807], ["C", "2a", 0.1741, 0.0417, 0.3079], ["C", "2a", 0.2577, 0.8409, 0.2268], ["C", "2a", 0.3246, 0.8736, 0.0464], ["H", "2a", 0.0178, 0.1145, 0.2312], ["H", "2a", 0.0689, 0.4051, 0.0192], ["H", "2a", 0.0903, 0.7353, 0.2332], ["H", "2a", 0.1518, 0.9458, 0.818], ["H", "2a", 0.3455, 0.311, 0.394], ["H", "2a", 0.429, 0.7746, 0.2943], ["H", "2a", 0.4328, 0.6164, 0.6223], ["H", "2a", 0.4441, 0.2442, 0.2057], ["O", "2a", 0.1834, 0.4753, 0.5174], ["O", "2a", 0.2264, 0.9886, 0.602], ["O", "2a", 0.4418, 0.3697, -0.0005], ["N", "2a", 0.1199, 0.9104, 0.9408], ["N", "2a", 0.4006, 0.186, 0.3216]], "relaxed_in": "r²SCAN+rVV10", "starting_structure": "a measured one from the Crystallography Open Database"}, "ground_state": {"method": "r²SCAN+rVV10", "program": "our DFT code", "energy_above_hull_meV_per_atom": 95, "magnetic_order": "none"}, "run_times": {"this_property": ["Our DFT code, r²SCAN+rVV10 single point with density of states (34 atoms, 60 k-points, 693-point k-mesh for the density of states): 93 s on 16 vCPUs (Intel Xeon)."]}}